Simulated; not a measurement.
{"formula": "Cu2As2O7", "space_group": "C2/m", "property": "electronic permittivity and Born charges", "method": {"name": "HSE06 perturbation theory, with the ions held, on the structure from r²SCAN, in its magnetic order", "program": "dft", "known_error": "In our tests of HSE06 on 15 magnetic insulators, beside four in which it gave no value or didn't finish, the electronic permittivity was typically 6% from the measured one, and no crystal's mean error was much over 10%, except in two compounds of Eu, whose values were 20 and 51% too high."}, "notes": ["The indices and the reflectance, at normal incidence, hold well below the gap and above the vibrations, and the polarisability is by Clausius and Mossotti's relation. A single permittivity is a mean over directions, and the single index and the reflectance follow from the mean electronic permittivity. The principal indices are listed lowest first, and the birefringence is their spread.", "Tensors have x along a and y in the plane of a and b, and a Born tensor is that of the atom at its site's listed position, with a row for each direction of the field. An element's sites are numbered in the structure's order.", "The remaining notes are on the crystal's structure and ground state.", "A real form can lie above another if it is made at high pressure or temperature. DFT can also misrank two forms, as r²SCAN puts rutile above anatase, and hcp Co above bcc.", "r²SCAN can choose the wrong magnetic order, or give one to a crystal that really has none."], "caution": "Some of these results are doubtful; see the notes after them.", "structure": {"cell": {"a": 7.231, "b": 8.247, "c": 4.89, "beta": 111.35}, "sites": [["Cu", "4g", 0, 0.3136, 0], ["As", "4i", 0.2061, 0, 0.4049], ["O", "2c", 0, 0, 0.5], ["O", "4i", 0.3982, 0, 0.7334], ["O", "8j", 0.2072, 0.1676, 0.2158]], "relaxed_in": "r²SCAN", "starting_structure": "a calculated one from the Materials Project"}, "values": {"electronic_permittivity": 3.43, "refractive_index": 1.85, "principal_refractive_indices": [1.757, 1.887, 1.904], "birefringence": 0.147, "reflectance_below_the_gap": 0.089, "electronic_polarisability_Å3_per_formula_unit": 14.5, "electronic_permittivity_tensor": [[3.18, 0, 0.19], [0, 3.63, 0], [0.19, 0, 3.47]], "born_charges_e": [{"site": "Cu", "mean": 2.26, "tensor": [[1.86, 0, 0.29], [0, 2.69, 0], [0.4, 0, 2.23]]}, {"site": "As", "mean": 3.97, "tensor": [[4.16, 0, 0.08], [0, 3.73, 0], [-0.17, 0, 4.02]]}, {"site": "O1", "mean": -2.13, "tensor": [[-4.06, 0, 0.84], [0, -1.02, 0], [0.82, 0, -1.3]]}, {"site": "O2", "mean": -1.85, "tensor": [[-1.37, 0, -0.67], [0, -1.76, 0], [-0.54, 0, -2.43]]}, {"site": "O3", "mean": -1.66, "tensor": [[-1.31, 0.07, -0.06], [0.1, -2.08, 0.63], [-0.05, 0.69, -1.59]]}]}, "ground_state": {"method": "r²SCAN", "program": "dft", "energy_above_hull_meV_per_atom": 12, "magnetic_order": "antiferromagnetic"}, "notes_on_the_results": {"notes": ["Where the gap without exact exchange is narrow or closed, as it is here, HSE06's electronic permittivity can be far off.", "The structure's stability wasn't tested in HSE06. In r²SCAN a vibration at Γ is imaginary, at 77i cm⁻¹.", "The remaining notes are on the crystal's structure and ground state.", "Another structure of this formula, a measured one (COD 4505377) in space group C2/c, lies 10 meV per atom below the crystal.", "Without a U, the gap in r²SCAN of a compound with moments on an open d shell can be several times too narrow."]}, "run_times": {"this_property": ["HSE06 single point (22 atoms, 20 k-points, spin-polarised): 37 s on 16 vCPUs (AMD EPYC).", "HSE06 DFPT permittivity and Born charges with their ground state (22 atoms, 20 k-points, further k-points of its own for the field's response, spin-polarised): 4.0 min on 32 vCPUs (AMD EPYC).", "Together these used 2.3 vCPU-hours."]}}